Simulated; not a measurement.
{"formula": "LiCu2SbS4", "space_group": "I-42m", "property": "effective masses", "method": {"name": "r²SCAN without spin–orbit coupling or phonons, as the bare bands' conductivity masses, averaged over each edge's carriers at 300 K", "program": "The DFT code and BoltzTraP2 26.3.1"}, "notes": ["A carrier's mass is the harmonic mean over directions.", "The distance to the next band is the least at one k-point, among the states within 0.1 eV of the edge.", "A density-of-states mass gives the effective density of states at 300 K, and can lie under the conductivity mass where a band isn't parabolic.", "Spin–orbit coupling splits a degenerate valence top, and can make the holes' density-of-states mass lighter.", "The remaining notes are on the crystal's structure and ground state.", "r²SCAN puts Cu's and Ag's filled d levels too high, so such a compound's gap is typically 0.6 to 1.1 eV too narrow, and can close."], "caution": "Some of these results are doubtful; see the notes after them.", "structure": {"cell": {"a": 5.489, "c": 10.668}, "sites": [["Li", "2a", 0, 0, 0], ["Cu", "4d", 0, 0.5, 0.25], ["Sb", "2b", 0, 0, 0.5], ["S", "8i", 0.2471, 0.2471, 0.3649]], "relaxed_in": "r²SCAN", "starting_structure": "a calculated one, made by putting other elements into a structure from the Materials Project or the Crystallography Open Database and relaxing it with the learned potential PET-OMat"}, "values": {"electron_mass_mₑ": 0.21, "electron_masses_by_direction_mₑ": {"in the ab plane": 0.22, "along c": 0.19}, "electron_density_of_states_mass_mₑ": 0.18, "effective_density_of_conduction_states_at_300_K_per_cm3": 1.9e+18, "conduction_bottom_at": "Γ", "distance_to_the_next_conduction_band_eV": 1.6, "hole_mass_mₑ": 0.84, "hole_masses_by_direction_mₑ": {"in the ab plane": 0.8, "along c": 0.95}, "hole_density_of_states_mass_mₑ": 1.9, "effective_density_of_valence_states_at_300_K_per_cm3": 6.4e+19, "valence_top_at": "Γ", "distance_to_the_next_valence_band_eV": 0.0}, "ground_state": {"method": "r²SCAN", "program": "dft", "energy_above_hull_meV_per_atom": 14, "magnetic_order": "none"}, "notes_on_the_results": {"notes": ["Two bands meet at the valence top, to within 5 meV.", "The gap of these bands, 0.41 eV, is well under HSE06's with spin–orbit coupling, 1.24, so a light band's mass is probably too light."], "on_the_method": {"known_error": "These bands' gap is far from HSE06's, which our tests don't cover, and a light band's mass can then be off by a factor of two or more."}}, "run_times": {"this_property": ["r²SCAN single point with band energies, 2 runs (8 atoms, 147 k-points): 10 s (bands at 46 k-points) and 11 s (bands at 136 k-points) on 4 vCPUs (AMD EPYC).", "r²SCAN single point with band energies, 4 runs (8 atoms, 147 k-points): from 6 s to 33 s (both of those: bands at 320 k-points) on 16 vCPUs, summing to 78 s.", "BoltzTraP2, band interpolation and Boltzmann transport (8 atoms, 4 bands, 583 irreducible k-points): 25 s on 4 vCPUs (Intel Xeon).", "Together these used 24 vCPU-minutes."]}}